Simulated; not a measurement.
{"formula": "MgV(CO3)2", "space_group": "R-3", "property": "lattice thermal conductivity", "of": {"temperature_K": 600}, "method": {"name": "the phonons' Boltzmann equation with three-phonon, four-phonon and isotope scattering but none by spins, and wave-like tunnelling between branches, on forces from r²SCAN+U", "program": "The DFT code, phono3py 4.13 and FourPhonon 1.3, with our own scripts for the force constants", "known_error": "In our test of r²SCAN near 300 K on 44 crystals that are bonded in three dimensions, it lay typically 13% above single crystals' measured values and 50% above polycrystals', and one in ten was off by a factor of 2. None of those was a metal or a magnet, or held hydrogen."}, "notes": ["The crystal is taken as perfectly ordered, and any mixing of its elements on one kind of site, as in a solid solution, would usually lower the conductivity, and greatly if their masses differ widely.", "The conductivity is a mean over directions, for the perfect lattice as it is at 0 K, whether or not that survives to this temperature.", "The force constants were fitted to the forces in 70 randomly displaced supercells, with Born charges found by perturbation theory with PBEsol+U, on the crystal as relaxed in that, with a U of 2.4 eV on V.", "The strongest bonds set the cubic forces' share, which says little of a loosely held atom.", "The carriers' medians are weighted by the heat that each mode carries, and that of the free path needn't be the product of the other two. These medians follow whichever modes still carry the heat, so more scattering can raise them.", "Branches are counted from the lowest at each wavevector.", "The phonons' mesh has 1,089 wavevectors, and a listed mode's share of the heat is that of all its equivalent wavevectors together. The modes nearest Γ also stand for the longer waves that the mesh misses, so their shares, and those of the lowest frequencies, depend on the mesh. The four-phonon rates are sampled at random, so the lifetime and share of a mode that is scattered mostly that way can be far off.", "Tunnelling between branches is in the conductivity, and is left out of the shares of the heat and of the medians.", "The heat capacity and the diffusivity too are the vibrations' alone.", "Wavevectors q are in the reciprocal axes of the conventional cell.", "The remaining notes are on the crystal's structure and ground state.", "In our tests on oxides, the gap in r²SCAN with a U missed measured ones by 0.5 eV on average, and was about as often too wide as too narrow.", "r²SCAN+U can choose the wrong magnetic order, or give one to a crystal that really has none."], "values": {"conductivity_W_per_m_K": 8.0, "conductivity_by_axis_W_per_m_K": {"a": 8.5, "b": 8.5, "c": 6.9}, "isotopically_pure_conductivity_W_per_m_K": 8.0, "conductivity_in_100_nm_grains_W_per_m_K": 6.7, "conductivity_by_axis_within_one_100_nm_grain_W_per_m_K": {"a": 7.2, "b": 7.2, "c": 5.7}, "frequency_below_which_heat_is_carried_in_100_nm_grains_cm-1": {"50%": 143, "90%": 273}, "percent_of_heat_by_the_lowest_three_branches_in_100_nm_grains": 70, "lattice_thermal_diffusivity_mm2_per_s": 2.2, "isochoric_heat_capacity_MJ_per_m3_K": 3.55, "heat_carriers": {"median_free_path_nm": 12, "median_speed_km_per_s": 3.8, "median_lifetime_ps": 3.0, "percent_of_heat_capacity_that_carries_half_the_heat": 2.6}, "frequency_below_which_heat_is_carried_cm-1": {"50%": 134, "90%": 260}, "percent_of_heat_by_frequency_cm-1": {"0 to 50": 11, "50 to 100": 20, "100 to 150": 28, "150 to 200": 19, "200 to 250": 10, "250 to 300": 6, "300 to 350": 2, "over 350": 3}, "percent_of_heat_by_branch": {"1": 24, "2": 25, "3": 25, "4": 5, "5": 4, "6": 3, "7 to 30": 14}, "modes_that_carry_the_most_heat": [{"branch": 3, "at": "q = (1/11, 0, 0)", "equivalent_wavevectors": 6, "frequency_cm-1": 66, "speed_km_per_s": 8.8, "lifetime_ps": 6.8, "percent_of_heat": 2.9}, {"branch": 2, "at": "q = (1/11, 0, 0)", "equivalent_wavevectors": 6, "frequency_cm-1": 39, "speed_km_per_s": 5.5, "lifetime_ps": 15, "percent_of_heat": 2.4}, {"branch": 3, "at": "q = (0, 0, 1/3)", "equivalent_wavevectors": 2, "frequency_cm-1": 48, "speed_km_per_s": 6.4, "lifetime_ps": 26, "percent_of_heat": 2.2}, {"branch": 3, "at": "q = (0, 1/11, 1/3)", "equivalent_wavevectors": 6, "frequency_cm-1": 75, "speed_km_per_s": 7.2, "lifetime_ps": 8.0, "percent_of_heat": 2.0}, {"branch": 2, "at": "q = (1/11, 0, 1/3)", "equivalent_wavevectors": 6, "frequency_cm-1": 42, "speed_km_per_s": 4.1, "lifetime_ps": 20, "percent_of_heat": 1.7}, {"branch": 1, "at": "q = (1/11, 0, 1/3)", "equivalent_wavevectors": 6, "frequency_cm-1": 41, "speed_km_per_s": 4.0, "lifetime_ps": 20, "percent_of_heat": 1.6}, {"branch": 1, "at": "q = (0, 1/11, 1/3)", "equivalent_wavevectors": 6, "frequency_cm-1": 46, "speed_km_per_s": 4.6, "lifetime_ps": 12, "percent_of_heat": 1.3}, {"branch": 3, "at": "q = (1/11, 1/11, 0)", "equivalent_wavevectors": 6, "frequency_cm-1": 111, "speed_km_per_s": 8.1, "lifetime_ps": 4.2, "percent_of_heat": 1.2}], "heat_capacity_weighted_anharmonic_linewidth_percent_of_frequency": 2.2, "cubic_forces_at_classical_thermal_displacements_percent_of_harmonic": 17, "four_phonon_percent_of_heat_carrying_phonons_scattering": 17, "tunnelling_percent_of_conductivity": 6}, "structure": {"cell": {"a": 4.689, "c": 15.048}, "sites": [["Mg", "3a", 0, 0, 0], ["V", "3b", 0, 0, 0.5], ["C", "6c", 0, 0, 0.2515], ["O", "18f", 0.0085, 0.2782, 0.7487]], "relaxed_in": "r²SCAN+U (U = 1 eV on V)", "starting_structure": "a calculated one from the Open Quantum Materials Database"}, "ground_state": {"method": "r²SCAN+U", "program": "dft", "energy_above_hull_meV_per_atom": 15, "magnetic_order": "antiferromagnetic"}, "notes_on_the_results": {"notes": ["The forces are those of the antiferromagnetic state that was calculated, at 0 K. Its spins then have less symmetry than the crystal, so the fit averages the force constants over their domains, and misses the harmonic forces by 0.6%. Heat that the spins carry is left out, and so is their scattering of phonons. That scattering would lower the lattice's part, above all where the spins are disordered. In our test at 300 K, MnF₂, MnO and MnTe, and NiO and Fe₂O₃ with a U, came out at 0.7 to 1.4 times their measured conductivities, but Cr₂O₃ at 3.4 times.", "The conductivity would be 31% higher without four-phonon scattering, and 1% higher in the relaxation-time approximation.", "Our own correction for the longest sound waves, which phono3py's mesh samples poorly, gives 7% of the conductivity.", "The grains' walls are taken to scatter every phonon. The conductivity in grains includes 0.48 W/(m K) of tunnelling, which was calculated again with the walls' scattering added to the modes' widths. The values by axis within one grain include tunnelling.", "Tunnelling isn't calculated again for the mean values without four-phonon scattering and with one isotope of each element, but is held at 0.47 W/(m K).", "By the fitted force constants, the lowest optical mode at Γ is 222 cm⁻¹, with 84% of its kinetic energy on O; and the lowest mode of the waves that double the cell, at q = (0, 0, 3/2), is 129 cm⁻¹, moving the atoms mostly perpendicular to c, with 47% of its kinetic energy on O, 41% on V and 11% on C. A mode can be low because its atoms are heavy, so these shares needn't show which atom is held most loosely.", "A separate calculation of its harmonic spectrum, by frozen waves, found no imaginary mode at its own wavevectors."]}, "run_times": {"this_property": ["Drawing of randomly displaced supercells: 2 s on 4 vCPUs (AMD EPYC).", "r²SCAN+U single point, 74 runs (spin-polarised): from 9 s (80 atoms, 4 k-points) to 42 s (100 atoms, 12 k-points) on 16 vCPUs, summing to 23 min.", "PBEsol+U single point (20 atoms, 54 k-points, spin-polarised): 14 s on 4 vCPUs (AMD EPYC).", "PBEsol+U single point (20 atoms, 224 k-points, spin-polarised): 11 s on 16 vCPUs (AMD EPYC).", "PBEsol+U relaxation (20 atoms, 54 k-points, spin-polarised, 6 steps): 8 s on 16 vCPUs (AMD EPYC).", "PBEsol+U single point with band energies, 3 runs (20 atoms, 224 k-points, spin-polarised): from 15 s (bands at 74 k-points) to 30 s (bands at 200 k-points) on 16 vCPUs (AMD EPYC), summing to 61 s.", "PBEsol+U DFPT permittivity and Born charges with their ground state (20 atoms, 72 k-points, further k-points of its own for the field's response, spin-polarised): 28 s on 16 vCPUs (AMD EPYC).", "phono3py and FourPhonon, phonon Boltzmann transport with three-phonon scattering and randomly sampled four-phonon processes, after a fit of force constants to given forces (10 atoms, 1,089 three-phonon q-points): 3.6 min on 16 vCPUs (Intel Xeon).", "Together these used 7.6 vCPU-hours."]}}